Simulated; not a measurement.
{"formula": "CsCaFe2Cl8", "space_group": "C2/m", "property": "magnetic ground state among collinear orders", "method": {"name": "r²SCAN+U+rVV10 (U = 2.5 eV on Fe)", "program": "dft", "known_error": "On oxides and halides with a U in our tests, it told rightly whether a magnet has a net moment or is an antiferromagnet in 158 of 184, missed measured ordered moments by 0.3 μB on average, and gave an order to 10 of 11 that really have none. Its competing phases and elements may have used any of our builds. Put on one zero, their energies agreed within 0.13 meV per atom in nine of ten, but about one magnetic run in fifty ended in another state."}, "notes": ["The moments are spins alone, and a site's is that within a sphere whose radius is about 0.4 of its atom's shortest bond.", "A label such as Cl1 counts that element's sites, in the structure's order."], "caution": "Some of these results are doubtful; see the notes after them.", "values": {"magnetic_order": "ferromagnetic", "kind_of_order_is_decided_in_this_method": false, "net_moment_μB_per_formula_unit": 9.0, "magnetisation_T": 0.29, "site_moments_μB": {"Fe": 3.72, "Cl1": 0.09, "Cl2": 0.11, "Cl3": 0.08}, "spin_polarisation_at_fermi_level_percent": -100, "whole_band_gap_of_the_insulating_spin_eV": 5.37, "list_of_orders": [{"order": "parallel spins", "energy_meV_per_magnetic_atom": 0}, {"order": "spins opposed in none of the Fe–Fe pairs at 4.98 Å, all at 5.46 Å and none at 5.97 Å", "energy_meV_per_magnetic_atom": 1.1}, {"order": "spins opposed in none of the Fe–Fe pairs at 4.98 Å, none at 5.46 Å and half at 5.97 Å", "energy_meV_per_magnetic_atom": 4.4}, {"order": "spins opposed in none of the Fe–Fe pairs at 4.98 Å, all at 5.46 Å and half at 5.97 Å", "energy_meV_per_magnetic_atom": 5.4}, {"order": "spins opposed in all of the Fe–Fe pairs at 4.98 Å, none at 5.46 Å and half at 5.97 Å", "energy_meV_per_magnetic_atom": 5.6}]}, "structure": {"cell": {"a": 10.418, "b": 7.279, "c": 9.727, "beta": 102.41}, "sites": [["Cs", "2a", 0, 0, 0], ["Ca", "2c", 0, 0, 0.5], ["Fe", "4i", 0.4073, 0, 0.7153], ["Cl", "4i", 0.2606, 0, 0.5065], ["Cl", "4i", 0.3261, 0, 0.9083], ["Cl", "8j", 0.0429, 0.254, 0.7126]], "relaxed_in": "r²SCAN+U+rVV10 (U = 2.5 eV on Fe)", "starting_structure": "a calculated one from the Alexandria database"}, "ground_state": {"method": "r²SCAN+U+rVV10", "program": "dft", "energy_above_hull_meV_per_atom": 94}, "notes_on_the_results": {"notes": ["By their coarse meshes of k-points, the list's energies can be several meV off.", "The polarisation is averaged over about 0.1 eV, and is negative since it favours the minority spin.", "The magnetic order is undecided, since the lowest states are too close to rank with confidence. One of them has opposed spins and no net moment, and the values are for another.", "This is the lowest state found from 18 collinear starts. The list's distances and energies, per Fe, are from rougher runs with fewer k-points, on the structure relaxed from parallel spins. With the full k-points, and relaxed only where that promised a gain, the best other state lies 1.1 meV per Fe higher. The list leaves out further states, from +6.4 up.", "The electrons with a U may settle in several states, and this is the lowest that a search found in this cell.", "The ground state's Fermi level lies about 0.1 eV above a gap of about 1.3 eV, with 1 electron between them for every 12 atoms, and about 0.1 eV below a gap of about 1.6 eV, with 1 hole between them for every 12 atoms. It is a half-metal, with its gap in the majority spin.", "The crystal comes out as a metal with its U, which suits insulators: a U favours moments, and an order of charges or orbitals that would open a gap can be missed."]}}